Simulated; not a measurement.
{"step": "SiH2F2* → SiHF2* + H*", "face": "hexagonal MoSi₂(10-11)", "about": "Part of a network of reactions for the thermal atomic layer deposition of MoSi2 on itself. The slab was cut from the crystal at rev-vdW-DF2's lattice (a = 4.612, c = 6.600 Å), and is 6.8 Å thick, with its lowest 45% of atoms held and Si outermost. In rev-vdW-DF2 it had the lowest surface energy, by only 0.7%, of 24 endings of 6 low-index faces that aren't polar, each in its smallest cell, at chemical potentials midway between those of the film's equilibria with its two neighbouring solids. In rev-vdW-DF2's tests of this slab with Cl, CO and an adatom, a finer k-mesh than the energies' moved an energy of adsorption by up to 0.02 eV (1.5%), a wider cell (where the site was the same) by 0.02 eV (1.3%), and more held layers by 0.03 eV (2.0%), where the percentages are of those energies' mean size. The solid MoSi2 of a cycle's reactions is the usual form, against which this one's static energy is +0.028 eV an atom in rev-vdW-DF2. The film is taken to be this form of the crystal, though it may grow in another, or be amorphous.", "method": "Plane-wave PAW DFT in our DFT code. rev-vdW-DF2 made the structures and vibrations, from starts that learned potentials proposed, and r²SCAN+rVV10, optB88-vdW and RPBE are single points on those structures. optB88-vdW is close kin to rev-vdW-DF2, so their agreement shows little, and RPBE has no dispersion, so it binds large fragments too weakly. A star marks what is adsorbed. Each fragment is alone in its cell on a clean face, where a film that grows is crowded and rough. Energies are electronic, with no zero-point energy unless they say so. The slab is Mo18Si42, with its lowest 27 atoms held, in a cell of 1.07 nm² by 25 Å, with a dipole correction. Its k-mesh is 2×2 shifted for structures and 3×3 for energies, which are extrapolated from a Gaussian smearing of 0.2 eV. Each energy had a search for lower electronic states. rev-vdW-DF2's also tested for a magnet, and the other methods have spin only where it found one. Wavenumbers are with the slab held still, so by the reduced mass the stretch of a bond to one of its atoms is too low, by up to about half where that atom is much the lighter. Reactants and products are each at their lowest found, and apart, from runs that aren't among those timed here. For a metal complex that any cycle doses, a whole silane, H2, O2, O3 and N2O, that is only among the forms in which it lands from the gas. Free molecules and solids were relaxed in rev-vdW-DF2 too, in cells and meshes of their own, and each method has one cutoff for them and the slab. Atoms count as bonded within 1.22 times the sum of their covalent radii plus 0.1 Å, and hollows of different stacking aren't told apart.", "search": "The learned potential PET-MAD began 18 scans and 40 guesses with the bonds half made, and refined the lowest, which it also tried at 24 other places. Another learned potential climbed from 32 copies of the lowest tops. DFT tried 2 of the lowest paths, and a lower one may exist. Moves between sites and conformers are taken to be faster than the step. One calculator jumped between all these structures, which is the likely cause of any warning on its trajectory's energy.", "known_errors": ["Against 15 barriers of small molecules on Ru, Rh, Ir and NiAl, derived from measurements (three are those of functionals that match molecular beams, one of them RPBE), the mean absolute error was 0.41 eV (46% of the mean size) in rev-vdW-DF2, 0.50 (55%) in r²SCAN+rVV10, 0.35 (39%) in optB88-vdW and 0.16 (18%) in RPBE. On average rev-vdW-DF2 put the 7 from the gas 0.56 eV (77%) too low, the 5 splittings on the surface 0.29 eV (31%) too low and the 3 recombinations 0.28 eV (22%) too high. In rev-vdW-DF2, 29 differences between them of over 0.2 eV (0.87 on average) were 58% off, and 86% had the right sign. So rev-vdW-DF2 missed our pass mark (0.2 eV and 25%, with differences under 50% off and 85% right in sign). RPBE met it. Trends between faces are barely tested. No measured case had a halogen, a precursor or a large ligand, or was on Mo or a silicide.", "A random 162 steps were searched again on PET-MAD alone, about three times as hard and from another seed. In rev-vdW-DF2 its top was over 0.1 eV lower (about 14% of a typical barrier) in 24, and that much higher in 11. Only 10 of the lower ones were converged saddles that lead to the products, and those were at most 0.5 eV lower.", "As a test of the program alone, VASP made r²SCAN+rVV10 single points on the same structures for 1099 steps of smaller fragments without spin. Its barriers differed from our DFT code's by a mean 0.004 eV (0.6% of their mean size), and by at most 0.03."], "outcome": "The top is a saddle that was converged on DFT's forces, with a negative curvature along its mode. DFT relaxations from its two sides gave the structures before and after it. Those could stop at 0.05 eV/Å, so either may be a shelf and no true minimum. The saddle's mode hardly changes the reacting Si–H distance, so it's mainly another motion, such as a turn, a slide or an approach to the slab.", "top_above_the_reactants_eV": {"rev-vdW-DF2": 0.31, "r²SCAN+rVV10": 0.28, "optB88-vdW": 0.33, "RPBE": 0.46, "range": "0.18 eV, 52% of their mean size (0.05 eV without RPBE)"}, "top_above_the_free_molecule_eV": {"rev-vdW-DF2": 0.06, "r²SCAN+rVV10": 0.02, "optB88-vdW": 0.02, "RPBE": 0.55, "range": "0.53 eV, 326% of their mean size (0.04 eV without RPBE)", "signs": "too near zero to tell"}, "reaction_energy_eV": {"rev-vdW-DF2": -0.77, "r²SCAN+rVV10": -1.0, "optB88-vdW": -0.6, "RPBE": -0.27, "range": "0.73 eV, 111% of their mean size (0.40 eV without RPBE)", "signs": "agree"}, "rates": {"about": "By transition-state theory, at kT/h over the highest in free energy of the top and the two sides, with no tunnelling, diffusion or count of equivalent paths. Where two fragments meet, a constant is per site, and is to be multiplied by both coverages. The adsorbate's atoms vibrate harmonically on a rigid slab, with imaginary modes and those under 50 cm⁻¹ raised to that, which understates the entropy of what is loosely bound.", "°C": [200, 300, 400], "forward": {"rev-vdW-DF2_zero_point_change_to_the_top_eV": -0.02, "rev-vdW-DF2_prefactor_over_the_top_at_300_°C_per_s": "4.1e+11", "log10_rate_constant_per_s": {"rev-vdW-DF2": [8.6, 9.1, 9.5], "r²SCAN+rVV10": [8.8, 9.3, 9.7], "optB88-vdW": [8.3, 8.9, 9.3], "RPBE": [6.9, 7.7, 8.3], "range": [1.9, 1.6, 1.4], "range_without_RPBE": [0.5, 0.4, 0.4]}}, "backward": {"rev-vdW-DF2_zero_point_change_to_the_top_eV": 0.04, "rev-vdW-DF2_prefactor_over_the_top_at_300_°C_per_s": "7.5e+13", "log10_rate_constant_per_s": {"rev-vdW-DF2": [1.9, 4.1, 5.5], "r²SCAN+rVV10": [-0.3, 2.2, 4.0], "optB88-vdW": [3.4, 5.3, 6.6], "RPBE": [5.6, 7.1, 8.1], "range": [5.9, 4.9, 4.1], "range_without_RPBE": [3.7, 3.1, 2.6]}}, "from_the_gas": {"about": "Of an ideal gas that is trapped at every collision, and then either leaves or takes this step, on 15 sites a nm².", "collisions_per_site_and_s_at_10_Pa": [9800.0, 8900.0, 8200.0], "log10_chance_per_collision": {"rev-vdW-DF2": [-4.3, -4.0, -3.8], "r²SCAN+rVV10": [-3.9, -3.7, -3.5], "optB88-vdW": [-3.9, -3.7, -3.5], "RPBE": [-9.5, -8.3, -7.4], "range": [5.6, 4.6, 3.9], "range_without_RPBE": [0.4, 0.3, 0.3]}}}, "in_rev-vdW-DF2": {"apart": {"SiH2F2*": "no bond to the slab", "SiHF2*": "Si to 2 Mo and 1 Si; H to 1 Mo", "H*": "H to 1 Mo and 1 Si"}, "along_the_path": {"before": {"eV_against_the_top_on_the_structures_mesh": -0.28, "parting_Si2–H3_Å": 1.48, "bonded": "no bond to the slab"}, "top": {"eV_against_the_top_on_the_structures_mesh": 0.0, "parting_Si2–H3_Å": 1.51, "bonded": "no bond to the slab"}, "after": {"eV_against_the_top_on_the_structures_mesh": -0.56, "parting_Si2–H3_Å": 2.06, "bonded": "Si to 1 Mo and 1 Si; H to 1 Mo and 1 Si"}}, "at_the_top": {"bonds_to_the_slab_Å": "none, and the nearest contact is 2.21 Å", "own_bonds_Å": {"F1–Si2": 1.6, "Si2–H3": 1.51, "Si2–H4": 1.48, "Si2–F5": 1.6}, "bader_charge_e": -0.06, "bader_charges_e": {"F1": -0.84, "Si2": 2.96, "H3": -0.67, "H4": -0.64, "F5": -0.86}, "work_function_eV": {"clean": 5.07, "with_it": 5.03}, "largest_move_of_a_slab_atom_Å": 0.2, "wavenumbers_cm-1": "46i 27 33 40 102 175 305 613 726 799 826 851 905 1965 2233", "structure_Å": "F1 0.00 0.00 3.30; Si2 -1.21 -0.52 2.39; H3 -1.00 0.14 1.05; H4 -2.50 -0.19 3.04; F5 -1.04 -2.10 2.27"}}, "notes": ["SiH2F2* is taken as it lands from the gas, with no full bond from its Si to the slab. A form with one may be much lower, and may be the one in which it lands on another face."], "doubts": ["Some of these results are doubtful; see the notes after them."], "notes_on_the_results": {"doubts": ["SiHF2* moves an atom of the slab by 0.97 Å, so it doesn't simply lie on the face as that was cut.", "SiHF2* has a pose 0.25 eV lower in rev-vdW-DF2 that counts as broken, though its Si–H distance is only 2.18 Å, so its energy depends on where a bond is taken to end."]}, "run_times": ["a search for a fragment's poses with the learned potential PET-MAD (65 atoms): 330 s on 16 vCPUs (AMD EPYC).", "a search for a step's saddles with the learned potential PET-MAD (65 atoms): 703 s on 16 vCPUs (Intel Xeon).", "rev-vdW-DF2 search for a saddle and its ends in our DFT code, with the learned potential PET-MAD choosing the steps, 2 runs (65 atoms): 420 to 584 s each on 16 vCPUs (AMD EPYC, Intel Xeon).", "rev-vdW-DF2 relaxation of a slab in our DFT code (60 atoms): 35 s on 16 vCPUs (Intel Xeon).", "rev-vdW-DF2 single point on a slab in our DFT code, with a search for lower electronic states, 3 runs (60 to 65 atoms): 21 to 180 s each on 16 vCPUs (AMD EPYC, Intel Xeon).", "r²SCAN+rVV10 single point on a slab in our DFT code, with a search for lower electronic states, 2 runs (60 to 65 atoms): 94 to 178 s each on 16 vCPUs (Intel Xeon).", "optB88-vdW single point on a slab in our DFT code, with a search for lower electronic states, 2 runs (60 to 65 atoms): 25 to 38 s each on 16 vCPUs (AMD EPYC, Intel Xeon).", "RPBE single point on a slab in our DFT code, with a search for lower electronic states, 2 runs (60 to 65 atoms): 26 to 33 s each on 16 vCPUs (AMD EPYC, Intel Xeon).", "searches for saddles and their ends with a learned potential, and not DFT (65 atoms): 25 s on one shared H100.", "rev-vdW-DF2 force constants of an adsorbate by finite differences in our DFT code (65 atoms): 636 s on 16 vCPUs (Intel Xeon)."]}